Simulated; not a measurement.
{"formula": "LiCuP2O6", "space_group": "C2/c", "property": "spin–orbit splittings at the band edges", "method": {"name": "r²SCAN with spin–orbit coupling", "program": "dft", "known_error": "In our tests on 11 semiconductors with no atom heavier than tellurium, r²SCAN's split-off energies were typically 5% under the measured ones (in Carrier and Wei, arXiv:cond-mat/0403409), while its gaps are usually too narrow, and its spin splittings have had only one test against measurement (Sakano et al., arXiv:1205.3005)."}, "notes": ["The bands, and so the gap, were made self-consistent with spin–orbit coupling, with no atom moved.", "The crystal has an inversion, which with time reversal keeps every level twofold, so no band's spins are split.", "Coordinates of k are in the reciprocal axes of the conventional cell.", "The remaining notes are on the crystal's structure and ground state.", "r²SCAN binds monovalent Cu in oxides too weakly against divalent Cu and the metal, by about 0.1 eV for each Cu atom in our test against measurement. So it makes Cu₂O unstable against CuO and Cu, though the real one is stable.", "r²SCAN puts Cu's and Ag's filled d levels too high, so such a compound's gap is typically 0.8 to 1.5 eV too narrow, and can close."], "caution": "The crystal's structure or ground state is in some doubt; see the notes after the results.", "values": {"r²SCAN_gap_without_the_coupling_eV": 2.55, "r²SCAN_gap_with_the_coupling_eV": 2.53, "valence_top_at": "zone-boundary point k = (0, 1, 0)", "conduction_bottom_at": "Γ", "valence_spin_splitting_meV": 0, "valence_spin_splitting_coefficient_α_eV_Å": 0, "conduction_spin_splitting_meV": 0, "conduction_spin_splitting_coefficient_α_eV_Å": 0}, "structure": {"cell": {"a": 10.274, "b": 10.638, "c": 4.702, "beta": 111.28}, "sites": [["Li", "4e", 0, 0.2301, 0.25], ["Cu", "4e", 0, 0.9023, 0.25], ["P", "8f", 0.2134, 0.4143, 0.7431], ["O", "8f", 0.1213, 0.3081, 0.6009], ["O", "8f", 0.1304, 0.1061, 0.1516], ["O", "8f", 0.1748, 0.4646, 0.0228]], "relaxed_in": "r²SCAN", "starting_structure": "a calculated one from the Materials Project"}, "ground_state": {"method": "r²SCAN", "program": "dft", "energy_above_hull_meV_per_atom": 69, "magnetic_order": "none"}, "notes_on_the_results": {"notes": ["Without the coupling, neither edge is a threefold level that lies clear of the other bands, so no split-off energy is given.", "The remaining notes are on the crystal's structure and ground state.", "Learned potentials relaxed some other structures of this formula and put them higher, and DFT didn't calculate them, so one may still be lower."]}, "run_times": {"this_property": ["r²SCAN+SOC single point with band energies (20 atoms, 36 k-points, with a search for the band edges over many further k-points): 13 s on 16 vCPUs (Intel Xeon)."]}}